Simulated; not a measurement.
{"formula": "CsLiSO4", "space_group": "P2_1/c", "property": "spin–orbit splittings at the band edges", "method": {"name": "r²SCAN with spin–orbit coupling", "program": "dft", "known_error": "In our tests on 11 semiconductors with no atom heavier than tellurium, r²SCAN's split-off energies were typically 5% under the measured ones (in Carrier and Wei, arXiv:cond-mat/0403409), while its gaps are usually too narrow, and its spin splittings have had only one test against measurement (Sakano et al., arXiv:1205.3005)."}, "notes": ["The bands, and so the gap, were made self-consistent with spin–orbit coupling, with no atom moved.", "The crystal has an inversion, which with time reversal keeps every level twofold, so no band's spins are split.", "Coordinates of k are in the reciprocal axes of the conventional cell.", "The remaining notes are on the crystal's structure and ground state.", "The gap in r²SCAN is typically 20 to 30% too narrow, by our tests."], "structure": {"cell": {"a": 5.44, "b": 8.904, "c": 10.833, "beta": 119.86}, "sites": [["Cs", "4e", 0.0358, -0.0012, 0.2801], ["Li", "4e", 0.3381, 0.6781, 0.5846], ["S", "4e", 0.3271, 0.2013, 0.0815], ["O", "4e", 0.0362, 0.2532, 0.9788], ["O", "4e", 0.3359, 0.0358, 0.0862], ["O", "4e", 0.4087, 0.2392, 0.7243], ["O", "4e", 0.4742, 0.7415, 0.964]], "relaxed_in": "r²SCAN", "starting_structure": "a calculated one from the Materials Project"}, "values": {"r²SCAN_gap_without_the_coupling_eV": 6.19, "r²SCAN_gap_with_the_coupling_eV": 6.19, "valence_top_at": "zone-boundary point k = (0.5, 0, 0)", "conduction_bottom_at": "Γ", "valence_spin_splitting_meV": 0, "valence_spin_splitting_coefficient_α_eV_Å": 0, "conduction_spin_splitting_meV": 0, "conduction_spin_splitting_coefficient_α_eV_Å": 0}, "ground_state": {"method": "r²SCAN", "program": "dft", "energy_above_hull_meV_per_atom": 0, "magnetic_order": "none"}, "notes_on_the_results": {"notes": ["Without the coupling, neither edge is a threefold level that lies clear of the other bands, so no split-off energy is given."]}, "run_times": {"this_property": ["r²SCAN+SOC single point with band energies (28 atoms, 24 k-points, with a search for the band edges over many further k-points): 30 s on 16 vCPUs (AMD EPYC)."]}}